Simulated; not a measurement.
{"formula": "Mg2RhBi2", "space_group": "I4_1/amd", "property": "relaxed structure and formation energy", "method": {"name": "r²SCAN+rVV10", "program": "dft", "known_error": "On layered crystals in our tests, it missed measured formation enthalpies by 0.08 eV per atom and volumes by 1.9% on average. Its competing phases and elements may have used any of our builds. Put on one zero, their energies agreed within 0.13 meV per atom in nine of ten, but about one magnetic run in fifty ended in another state."}, "notes": ["The values with spin–orbit coupling rest on a further run, with no atom moved. All the others leave it out. In our tests on four compounds of Pb, formation energies lay 0.12 eV per atom below measured enthalpies on average without the coupling, and 0.03 below with it.", "The hull is built from a list of measured and predicted phases of these elements, in the same method. Most of those were relaxed by a learned potential and then loosely by DFT, which in a few left the potential's cell as it was.", "In our tests the cohesive energies of 22 transition metals missed by 0.4 eV per atom on average, and a compound carries its elements' errors in proportion.", "Without spin–orbit coupling, which lowers free atoms of Tl, Pb, Bi and Po, the cohesive energy is too high.", "The states at the Fermi level are averaged over about 0.1 eV.", "The formation energy is relative to hcp Mg, fcc Rh and rhombohedral Bi.", "Our list of phases has no other structure of this formula, so none was compared."], "structure": {"origin_choice": 2, "cell": {"a": 4.476, "c": 24.163}, "sites": [["Mg", "8e", 0, 0.25, 0.0663], ["Rh", "4a", 0, 0.75, 0.125], ["Bi", "8e", 0, 0.25, 0.1942]], "relaxed_in": "r²SCAN+rVV10", "before_relaxation": {"source": "a calculated one from the Alexandria database", "space_group": "I4_1/amd", "origin_choice": 2, "cell": {"a": 4.539, "c": 24.347}, "sites": [["Mg", "8e", 0, 0.25, 0.0663], ["Rh", "4a", 0, 0.75, 0.125], ["Bi", "8e", 0, 0.25, 0.1948]]}}, "values": {"formation_energy_eV_per_atom": -0.195, "energy_above_hull_meV_per_atom": 136, "cohesive_energy_eV_per_atom": 3.1, "band_gap_eV": 0.0, "states_at_fermi_level_per_eV_per_atom": 0.39, "unenhanced_sommerfeld_coefficient_mJ_per_K2_per_mol_of_atoms": 0.91, "density_g_per_cm3": 7.81, "volume_Å3_per_atom": 24.2, "magnetic_order": "none", "formation_energy_with_spin_orbit_eV_per_atom": -0.168, "band_gap_with_spin_orbit_eV": 0.0, "states_at_fermi_level_with_spin_orbit_per_eV_per_atom": 0.42, "dimensions_of_bonding": 2, "is_polar": false, "nearest_neighbours_Å": {"Mg–Rh": 2.65, "Rh–Bi": 2.79}, "neighbours": {"Mg": "2 Rh at 2.65 Å (115° apart) and 5 Bi (1 at 3.09 and 4 at 3.17 Å) [2 more Bi at 3.70 Å]", "Rh": "4 Mg at 2.65 Å and 4 Bi at 2.79 Å", "Bi": "2 Rh at 2.79 Å (107° apart) and 5 Mg (1 at 3.09 and 4 at 3.17 Å) [2 more Mg at 3.70 Å]"}, "shortest_distances_of_other_pairs_Å": {"Bi–Bi": 3.51, "Mg–Mg": 3.91}, "lowest_mixture_of_other_formulas": [{"formula": "Mg3Bi2", "space_group": "P-3m1", "share_of_atoms": 0.518, "formation_energy_eV_per_atom": -0.31, "structure_is_from": "the Materials Project"}, {"formula": "RhBi2", "space_group": "P2_1/c", "share_of_atoms": 0.244, "formation_energy_eV_per_atom": -0.232, "structure_is_from": "the Materials Project"}, {"formula": "Mg3Rh4Bi", "space_group": "Im-3m", "share_of_atoms": 0.237, "formation_energy_eV_per_atom": -0.475, "structure_is_from": "our own calculations"}], "energy_above_that_mixture_meV_per_atom": 136}, "notes_on_the_results": {"notes": ["DFT reaches this structure both by itself and after a learned potential has taken the relaxation's first steps. No distortion of lower symmetry was looked for, except any that an order of spins or orbitals brings, so the crystal may be unstable against one.", "The strongest bonds, judged by their lengths, form layers, and the shortest contact between those is Bi–Bi at 3.51 Å.", "No lower state came from starting with parallel or opposed spins."]}, "run_times": {"relaxation_and_ground_state": ["The learned potential PET-MAD, first guess at the structure, which DFT may not use (10 atoms): 14 s on 4 vCPUs (AMD EPYC).", "r²SCAN+rVV10 single point, 7 runs (10 atoms): from 11 s (49 k-points, spin-polarised) to 32 s (128 k-points, spin-polarised, light settings) on 4 vCPUs (Intel Xeon), summing to 2.3 min.", "r²SCAN+rVV10 single point, 4 runs (20 atoms, spin-polarised, light settings): from 10 s (64 k-points) to 14 s (100 k-points) on 16 vCPUs, summing to 47 s.", "r²SCAN+rVV10 relaxation, 3 runs (10 atoms): from 10 s (144 k-points, 6 steps) to 12 s (400 k-points, 4 steps) on 16 vCPUs (AMD EPYC), summing to 34 s.", "r²SCAN+rVV10 relaxation, 2 runs (10 atoms, 72 k-points): 14 s (3 steps) and 23 s (4 steps) on 4 vCPUs (Intel Xeon).", "r²SCAN+rVV10 single point with band energies (10 atoms, 243 k-points, bands at 127 k-points): 9 s on 16 vCPUs (AMD EPYC).", "r²SCAN+rVV10 single point with density of states (10 atoms, 147 k-points, 1,176-point k-mesh for the density of states): 9 s on 16 vCPUs (AMD EPYC).", "r²SCAN+rVV10+SOC single point with density of states (10 atoms, 147 k-points, 1,176-point k-mesh for the density of states): 24 s on 16 vCPUs (AMD EPYC).", "Together these used 45 vCPU-minutes."]}}